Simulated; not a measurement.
{"material": "amorphous In₈Se₅₆S₃₆", "nominal_atomic_percent": {"In": 8.0, "S": 36.0, "Se": 56.0}, "how_its_cells_were_made": "A learned potential (a NEP) cooled 6 melts of about 100 atoms (starting temperature 1200 K) at 0.7 K/ps, under 0.3 GPa, and another, PET-MAD, annealed them. VASP, in r²SCAN+rVV10 without spin, then relaxed each glass's atoms and volume at 0 K. The melts were cooled under a load, which was chosen to bring six trial glasses near their measured densities. So fast a quench leaves more disorder than a real glass has, and the composition may really crystallise or unmix.", "cell": "Number 6 of 6. One cell's values scatter about the glass's.", "atoms_in_the_cell": {"In": 8, "S": 36, "Se": 56}, "structure": {"method": "A learned potential's quench, last relaxed in r²SCAN+rVV10 by our DFT code.", "cubic_cell_side_angstrom": 14.366, "positions_angstrom": {"In": [[11.88, 7.55, 5.78], [8.44, 5.87, 7.58], [1.01, 8.31, 6.94], [1.82, 6.58, 3.81], [4.72, 6.03, 7.11], [4.02, 10.11, 6.52], [6.49, 7.4, 3.87], [7.27, 9.06, 7.88]], "S": [[8.92, 12.42, 3.86], [4.18, 13.17, 8.95], [13.87, 13.56, 6.34], [1.44, 7.93, 13.54], [6.84, 1.31, 13.23], [0.13, 4.87, 13.69], [13.87, 11.46, 10.89], [8.9, 12.82, 11.09], [14.24, 6.57, 5.59], [2.36, 13.71, 8.2], [9.59, 13.74, 7.11], [11.42, 7.21, 0.95], [6.83, 0.75, 3.03], [3.75, 1.87, 4.43], [11.62, 1.93, 7.07], [0.89, 6.43, 0.44], [4.71, 3.82, 12.25], [1.22, 8.77, 2.81], [14.2, 12.27, 1.23], [9.4, 4.06, 8.95], [3.91, 2.4, 7.7], [10.52, 2.39, 12.37], [9.49, 13.39, 12.95], [5.23, 4.34, 2.66], [10.64, 5.31, 5.98], [12.01, 8.8, 2.07], [13.35, 9.62, 11.59], [6.51, 8.34, 13.02], [3.23, 3.19, 5.9], [4.57, 11.98, 12.57], [1.97, 1.0, 3.76], [10.41, 9.94, 11.26], [3.31, 7.57, 5.74], [2.11, 13.39, 4.15], [13.19, 13.29, 2.68], [11.17, 1.74, 2.31]], "Se": [[7.65, 13.84, 14.12], [8.77, 11.98, 6.02], [8.25, 10.7, 11.27], [7.89, 0.39, 8.01], [6.32, 9.64, 0.45], [12.52, 3.23, 1.26], [6.26, 6.93, 9.06], [1.59, 10.78, 6.6], [8.27, 1.59, 4.43], [12.93, 3.46, 7.96], [11.89, 10.9, 7.79], [3.06, 9.28, 1.75], [4.46, 5.38, 13.74], [1.51, 3.12, 13.85], [7.81, 8.89, 2.1], [12.88, 8.75, 8.0], [6.85, 12.85, 3.27], [14.13, 9.41, 13.66], [5.36, 12.44, 7.17], [2.14, 7.33, 9.31], [5.71, 0.63, 11.43], [9.64, 3.92, 13.57], [9.63, 8.17, 7.71], [12.56, 11.82, 5.76], [3.54, 12.88, 2.45], [2.31, 10.58, 10.03], [4.51, 7.48, 12.67], [3.76, 14.11, 12.31], [13.4, 4.34, 3.15], [10.37, 4.41, 4.02], [3.96, 9.03, 9.36], [10.75, 8.96, 3.91], [12.66, 12.9, 12.17], [4.5, 6.47, 2.37], [9.63, 7.77, 14.05], [13.53, 2.56, 10.06], [6.82, 11.36, 8.99], [14.13, 0.18, 12.76], [1.41, 4.14, 3.03], [2.82, 10.75, 12.36], [4.25, 10.78, 3.15], [7.14, 4.29, 1.6], [7.81, 3.47, 10.34], [7.93, 4.97, 12.07], [10.21, 7.82, 11.75], [11.41, 14.1, 1.54], [6.71, 5.32, 5.59], [6.38, 9.56, 5.47], [12.84, 0.95, 5.5], [2.9, 5.15, 8.77], [7.34, 2.19, 6.47], [8.79, 5.65, 2.64], [12.28, 3.67, 11.65], [2.61, 3.04, 11.81], [2.21, 1.51, 8.75], [1.19, 13.6, 0.14]]}}, "density": {"method": "The volume that VASP's r²SCAN+rVV10 gave after the learned potential's quench.", "known_error": "It was about 4% under the measured density in 32 chalcogenide glasses and films.", "g_per_cm3": 3.64}, "thermal_conductivity": {"method": "Calculated by the harmonic theory of Allen and Feldman, in r²SCAN+rVV10 without spin, by our plane-wave PAW DFT code. That relaxed the cell's atoms again at its volume, to 0.003 eV/Å, and found its force constants by perturbation theory, at 300 eV and Γ. They were interpolated to 4×4×4 wavevectors, with the long-ranged forces of the Born charges. A mode's diffusivity sums its couplings to the others by the heat flux, and we gave that sum's delta function a Gaussian's standard deviation of 0.43 meV, which is four spacings of the lower half of the modes. The modes have Bose–Einstein statistics, and the structure is frozen at every temperature. Anharmonicity, the long free paths of sound waves, any electrons' heat and a film's interfaces are left out.", "known_error": "It usually reads low, and it failed its check on changes. For about 35 chalcogenide glasses and films at room temperature, it gave a median of about 0.75 of the measured value, and 0.6 to 1.15 for eight in ten. Most bulk selenides read about 0.7, as did Ge₂Sb₂Te₅, the best-measured film, while one laboratory's films and two Te-rich glasses mostly read high. It followed the changes among bulk Ge–Ga–Se glasses, but among like tellurides it did worse than assuming none. Other temperatures are unchecked, and many such glasses soften or crystallise below 600 K.", "at_300_k_w_per_m_k": 0.129, "along_x_y_and_z_at_300_k_w_per_m_k": [0.145, 0.133, 0.11], "by_temperature_w_per_m_k": {"100 K": 0.121, "150 K": 0.126, "200 K": 0.128, "250 K": 0.129, "300 K": 0.129, "400 K": 0.13, "500 K": 0.13, "600 K": 0.13}}, "dielectric_response": {"method": "Perturbation theory in r²SCAN+rVV10 by our DFT code, on one shifted k-point, with the ions' part from the harmonic modes at Γ. One soft mode can dominate that part in a cell.", "known_error": "These weren't checked against measurements, and defect levels in a quenched cell's gap can inflate them. In 99 chalcogenide cells the electronic constant was a median 6% above that of a method in VASP, and the static one 9%.", "electronic_dielectric_constant": 6.43, "static_dielectric_constant": 9.19, "mean_born_charges_e": {"In": 2.85, "S": -0.36, "Se": -0.18}}, "run_times": ["r²SCAN+rVV10 relaxation, perturbation theory with a field and Allen–Feldman sums in our DFT code (100 atoms): 876 s on 16 vCPUs (AMD EPYC)."]}